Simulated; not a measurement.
{"material": "amorphous SiO₂/largely crystalline HfO₂ with an oxide layer of 50% Al and 50% Zr", "family": "dipole layers between amorphous silica and largely crystalline hafnia", "design": {"dopant": "Al", "codopant": "Zr", "share": 50}, "added_cations_1e14_per_cm2": {"Al": 3.63, "Zr": 3.63}, "method": "Learned potentials made this structure. NEP89 quenched the two films, and PET-MAD relaxed them, and then, with every mass set to 25 u, melted the middle of the stack at 5000 K, held it at 3200 K for 4.5 ps, cooled it to 1400 K in 9 ps and then to 100 K, and relaxed it. r²SCAN at 500 eV (PAW, Γ point, dipole correction) then relaxed it for up to 12 steps, towards 0.12 eV/Å. Atoms tagged 0 stayed where the potentials put them, and those tagged 2 moved as one body. The undoped stacks' and crystalline oxides' values were calculated beforehand in the DFT code, with the same PAW files. A threshold shift is the vacuum step of a blank, which is the same stack with a layer of HfO₂, less this stack's.", "check_against_measurements": "This method missed its check: for six elements, differences between mean shifts were 0.32 V off, where 0.25 was allowed and predicting no change gives 0.44. That supports a large change's direction, and not its size. The other quantities are unchecked. Measured with Al alone, in other stacks: +40 mV for each 10¹⁴/cm² (Suarez-Segovia et al., IEEE Electron Device Letters), and +0.12 V for 0.56 nm of its oxide (Zheng et al., IEEE Transactions on Electron Devices, 2022). No measured shift was compared for Zr.", "limits": "There is no silicon channel, gate metal or fixed charge, and the layer was put at the interface by hand. The potentials have no explicit long-range electrostatics. PET-MAD's energies favour large dipoles more than r²SCAN's do, so it probably exaggerates differences between layers. The slab's free faces can set its gap. The melt's height is fixed by an assumed volume for each oxide, which the added thickness mostly repeats.", "note": "This is one small glass. Its step scatters from glass to glass by 0.6 to 1.2 V, depending on the layer, so only the mean of many is a prediction. A state's shares are as the DFT code divides it among the atoms, and another division would give other shares.", "zero_of_the_shifts": "The blank only adds HfO₂ to HfO₂, which should shift nothing, yet its vacuum step lies 0.26 ± 0.05 V from that of the stack with no layer, for an unknown cause. So the zero of these shifts is unsure by about that much, and those from the blank were mostly more negative than the measured ones.", "threshold_shift_of_all_cells_V": {"mean": 0.092, "standard_error": 0.076, "cells": 128, "mean_from_the_stack_with_no_layer": 0.357}, "r2SCAN": {"vacuum_step_hafnia_less_silica_eV": -1.139, "slab_gap_eV": 3.998, "highest_filled_state_shares": {"O": 0.94, "Si": 0.0, "Hf": 0.05, "Zr": 0.0, "Al": 0.0}, "lowest_empty_state_shares": {"O": 0.32, "Si": 0.0, "Hf": 0.14, "Zr": 0.54, "Al": 0.0}, "threshold_shift_V": -0.506, "largest_force_left_eV_per_angstrom": 0.102, "dopants": {"Al": {"effective_coordination_number": 4.11, "oxygen_bond_angstrom": 1.77, "share_of_its_oxygens_on_Si": 0.5, "share_of_its_oxygens_on_Hf": 0.43}, "Zr": {"effective_coordination_number": 4.91, "oxygen_bond_angstrom": 2.073, "share_of_its_oxygens_on_Si": 0.18, "share_of_its_oxygens_on_Hf": 0.82}}, "Si_O_Si_bridges": 42, "oxygens_on_one_Si": 11, "O_O_bonds": 0}, "structure_from_the_learned_potentials": {"cell_angstrom": [10.5, 10.5, 29.0], "elements": "O Si Si O O Si Si O O Si O O Si O O O O O Si O O O O O O O O O Si O O Si O O O Si Si O O O Si O O O Si O O Si O O Si Si Si O Si O O O O Si O O Si Si Si O Si Si O O O O O O Hf O Hf Hf O O O O Hf Hf O Hf O O O O O O Hf Hf O O Hf Hf O O Hf O O Hf Hf O O O O Hf Hf O O Hf O O Hf O O O O O Hf O O Hf O Hf O Hf O O O O Hf O O O Hf O O O O Hf Zr O Zr Al O O O Zr O O Al O O Al O O O Zr O O O Al", "tags": "0111010000010110100011110101010100000000111101111010001110010101110110011122112221212211122212112211221222211112112111221212121112222212112211211111111111111111111111", "positions_angstrom": [[0.079, 10.281, 7.776], [7.097, 2.221, 13.019], [7.301, 5.543, 10.124], [1.141, 3.757, 9.962], [1.404, 2.57, 7.572], [6.496, 3.659, 9.054], [5.028, 10.358, 7.14], [2.867, 2.865, 5.462], [10.083, 4.404, 7.796], [9.795, 4.608, 6.184], [2.537, 8.238, 8.544], [7.714, 3.936, 10.178], [1.362, 2.436, 5.951], [7.894, 9.119, 14.395], [4.383, 9.585, 11.221], [9.0, 10.304, 5.617], [8.439, 6.685, 10.04], [5.268, 10.115, 8.719], [1.043, 3.939, 8.372], [8.203, 4.44, 5.833], [8.581, 9.15, 9.084], [6.255, 5.974, 11.255], [0.436, 2.356, 11.986], [0.499, 8.909, 10.271], [4.459, 1.349, 6.837], [8.517, 0.426, 16.244], [0.972, 0.906, 5.56], [3.993, 7.042, 12.017], [0.024, 10.211, 6.138], [8.374, 1.658, 12.216], [4.045, 9.175, 6.607], [4.605, 2.938, 11.36], [6.815, 3.069, 7.616], [0.403, 8.743, 5.617], [2.076, 5.134, 7.977], [9.358, 0.05, 8.828], [3.682, 5.298, 8.199], [0.218, 3.483, 5.424], [10.279, 6.094, 5.734], [7.656, 1.917, 5.497], [4.623, 5.805, 11.279], [10.434, 10.458, 12.619], [7.346, 3.669, 13.667], [3.04, 2.489, 11.298], [0.621, 7.326, 6.357], [3.946, 5.518, 9.793], [5.662, 2.044, 12.224], [5.235, 9.229, 9.999], [6.286, 8.094, 9.772], [2.228, 7.192, 6.147], [7.461, 10.462, 15.179], [4.264, 2.882, 6.308], [7.805, 0.562, 6.362], [8.265, 0.832, 7.907], [9.859, 1.179, 11.743], [5.285, 2.93, 9.852], [6.402, 5.288, 8.765], [6.435, 10.212, 6.358], [4.238, 3.925, 7.565], [0.75, 7.883, 11.586], [4.31, 6.599, 7.445], [1.275, 6.736, 10.491], [3.308, 7.849, 7.155], [1.613, 3.332, 11.471], [1.116, 7.792, 9.22], [9.722, 0.885, 10.138], [7.058, 3.302, 6.045], [7.9, 8.221, 10.177], [2.327, 6.434, 15.65], [5.545, 3.432, 5.428], [0.199, 7.421, 7.942], [6.809, 1.084, 14.19], [0.956, 9.635, 15.141], [9.035, 1.965, 18.285], [4.161, 3.631, 22.051], [0.279, 3.634, 23.525], [5.394, 8.972, 19.158], [0.535, 5.256, 19.449], [5.576, 5.386, 21.568], [3.047, 5.38, 21.762], [2.721, 0.129, 23.573], [7.824, 6.919, 16.302], [6.825, 1.88, 23.151], [8.29, 3.843, 18.336], [8.298, 5.381, 21.763], [6.826, 8.879, 23.151], [4.638, 2.511, 15.025], [7.292, 5.759, 18.906], [7.323, 8.627, 18.791], [7.97, 7.129, 23.575], [5.53, 3.634, 23.523], [5.574, 1.884, 21.565], [2.445, 2.427, 17.103], [1.576, 8.878, 23.152], [7.48, 6.809, 13.695], [9.895, 5.12, 14.76], [1.575, 5.38, 23.153], [4.162, 7.131, 22.052], [7.3, 3.959, 16.493], [4.836, 8.144, 17.318], [1.575, 1.88, 23.151], [0.28, 0.133, 23.524], [0.964, 1.092, 17.43], [9.413, 3.631, 22.051], [9.412, 7.132, 22.051], [0.279, 7.135, 23.527], [0.325, 1.884, 21.567], [4.624, 7.162, 19.84], [1.52, 0.198, 19.771], [8.589, 7.152, 18.133], [5.408, 5.261, 19.448], [3.048, 8.88, 21.763], [1.947, 6.507, 18.947], [7.934, 5.219, 14.82], [7.971, 0.129, 23.574], [4.331, 0.076, 19.9], [8.353, 10.498, 18.191], [6.614, 3.38, 19.26], [2.72, 7.127, 23.576], [3.047, 1.882, 21.762], [9.888, 7.087, 19.879], [8.297, 8.881, 21.763], [4.483, 0.513, 14.81], [2.721, 3.63, 23.576], [9.761, 8.896, 17.916], [9.411, 0.131, 22.05], [9.534, 0.027, 19.899], [5.2, 1.899, 19.407], [9.725, 5.337, 17.904], [4.161, 0.131, 22.05], [5.529, 0.135, 23.524], [0.326, 5.385, 21.568], [8.298, 1.882, 21.761], [5.529, 7.134, 23.526], [0.659, 8.98, 19.418], [0.326, 8.884, 21.567], [9.671, 3.682, 19.974], [6.061, 9.971, 15.885], [6.826, 5.38, 23.152], [5.576, 8.884, 21.568], [1.998, 8.82, 17.779], [4.239, 3.681, 20.024], [7.971, 3.63, 23.575], [0.316, 1.756, 19.396], [1.336, 5.07, 14.518], [4.81, 8.741, 14.058], [6.164, 7.78, 15.222], [1.621, 10.114, 16.616], [7.896, 8.857, 11.624], [6.482, 0.502, 18.668], [1.489, 3.377, 18.718], [3.1, 7.025, 17.372], [4.512, 4.388, 12.06], [1.7, 4.497, 12.609], [1.363, 10.003, 13.54], [10.071, 7.495, 12.586], [5.647, 5.741, 15.2], [3.734, 8.677, 12.642], [3.148, 0.538, 16.27], [4.416, 5.283, 17.639], [1.907, 8.532, 12.556], [5.283, 4.01, 16.168], [4.383, 2.556, 17.662], [3.087, 0.031, 13.46], [1.976, 3.593, 15.641], [8.502, 8.114, 13.068]]}, "structure_after_r2SCAN": {"cell_angstrom": [10.5, 10.5, 29.0], "elements": "O Si Si O O Si Si O O Si O O Si O O O O O Si O O O O O O O O O Si O O Si O O O Si Si O O O Si O O O Si O O Si O O Si Si Si O Si O O O O Si O O Si Si Si O Si Si O O O O O O Hf O Hf Hf O O O O Hf Hf O Hf O O O O O O Hf Hf O O Hf Hf O O Hf O O Hf Hf O O O O Hf Hf O O Hf O O Hf O O O O O Hf O O Hf O Hf O Hf O O O O Hf O O O Hf O O O O Hf Zr O Zr Al O O O Zr O O Al O O Al O O O Zr O O O Al", "tags": "0111010000010110100011110101010100000000111101111010001110010101110110011122112221212211122212112211221222211112112111221212121112222212112211211111111111111111111111", "positions_angstrom": [[0.079, 10.281, 7.776], [7.047, 1.89, 12.974], [7.258, 5.51, 10.097], [1.146, 3.679, 9.951], [1.404, 2.57, 7.572], [6.47, 3.613, 9.053], [5.028, 10.358, 7.14], [2.867, 2.865, 5.462], [10.083, 4.404, 7.796], [9.795, 4.608, 6.184], [2.537, 8.238, 8.544], [7.667, 3.908, 10.186], [1.362, 2.436, 5.951], [7.812, 8.681, 14.34], [4.313, 9.264, 11.141], [9.0, 10.304, 5.617], [8.421, 6.618, 9.958], [5.268, 10.115, 8.719], [1.043, 3.939, 8.372], [8.203, 4.44, 5.833], [8.597, 9.148, 9.098], [6.213, 5.983, 11.216], [0.45, 2.259, 11.988], [0.48, 8.776, 10.304], [4.459, 1.349, 6.837], [8.552, -0.029, 16.113], [0.972, 0.906, 5.56], [3.894, 6.758, 12.127], [0.024, 10.211, 6.138], [8.39, 1.472, 12.199], [4.045, 9.175, 6.607], [4.634, 2.74, 11.294], [6.815, 3.069, 7.616], [0.403, 8.743, 5.617], [2.076, 5.134, 7.977], [9.358, 0.05, 8.828], [3.682, 5.298, 8.199], [0.218, 3.483, 5.424], [10.279, 6.094, 5.734], [7.656, 1.917, 5.497], [4.609, 5.645, 11.294], [10.474, 10.336, 12.601], [7.207, 3.302, 13.701], [3.055, 2.338, 11.226], [0.621, 7.326, 6.357], [3.931, 5.442, 9.8], [5.658, 1.754, 12.103], [5.204, 9.106, 9.911], [6.311, 8.044, 9.614], [2.228, 7.192, 6.147], [7.441, 10.058, 15.085], [4.264, 2.882, 6.308], [7.805, 0.562, 6.362], [8.265, 0.832, 7.907], [9.896, 1.06, 11.749], [5.288, 2.789, 9.784], [6.346, 5.238, 8.756], [6.435, 10.212, 6.358], [4.238, 3.925, 7.565], [0.699, 7.65, 11.542], [4.31, 6.599, 7.445], [1.268, 6.587, 10.397], [3.308, 7.849, 7.155], [1.642, 3.19, 11.426], [1.128, 7.735, 9.213], [9.776, 0.844, 10.135], [7.058, 3.302, 6.045], [7.894, 8.157, 10.114], [2.36, 5.99, 15.665], [5.545, 3.432, 5.428], [0.199, 7.421, 7.942], [6.786, 0.665, 14.066], [0.945, 9.272, 15.068], [9.064, 1.406, 18.157], [4.166, 3.032, 21.893], [0.284, 3.035, 23.367], [5.464, 8.434, 19.06], [0.547, 4.686, 19.311], [5.581, 4.787, 21.41], [3.051, 4.782, 21.605], [2.725, -0.469, 23.415], [7.805, 6.456, 16.189], [6.829, 1.281, 22.993], [8.311, 3.273, 18.191], [8.303, 4.782, 21.605], [6.83, 8.281, 22.993], [4.594, 2.116, 14.858], [7.311, 5.196, 18.769], [7.375, 8.065, 18.659], [7.975, 6.531, 23.417], [5.534, 3.035, 23.365], [5.578, 1.285, 21.408], [2.491, 1.986, 16.995], [1.58, 8.28, 22.994], [7.461, 6.385, 13.589], [9.903, 4.729, 14.649], [1.58, 4.781, 22.995], [4.167, 6.532, 21.894], [7.292, 3.529, 16.393], [4.92, 7.625, 17.166], [1.58, 1.281, 22.993], [0.284, -0.465, 23.366], [1.029, 0.628, 17.329], [9.417, 3.032, 21.893], [9.416, 6.534, 21.893], [0.283, 6.537, 23.369], [0.329, 1.286, 21.409], [4.608, 6.588, 19.641], [1.505, -0.428, 19.626], [8.616, 6.586, 18.018], [5.443, 4.666, 19.312], [3.052, 8.281, 21.605], [1.826, 6.178, 18.916], [7.953, 4.866, 14.754], [7.975, -0.469, 23.416], [4.348, -0.494, 19.737], [8.407, 9.924, 18.049], [6.653, 2.811, 19.15], [2.725, 6.529, 23.418], [3.052, 1.284, 21.604], [9.832, 6.488, 19.76], [8.302, 8.283, 21.605], [4.509, 0.106, 14.724], [2.726, 3.031, 23.418], [9.827, 8.31, 17.778], [9.416, -0.467, 21.892], [9.536, -0.529, 19.752], [5.24, 1.33, 19.242], [9.756, 4.771, 17.749], [4.165, -0.467, 21.892], [5.533, -0.464, 23.366], [0.331, 4.787, 21.41], [8.302, 1.283, 21.603], [5.533, 6.535, 23.368], [0.738, 8.307, 19.265], [0.33, 8.285, 21.409], [9.68, 3.136, 19.823], [6.066, 9.616, 15.858], [6.83, 4.781, 22.994], [5.58, 8.285, 21.41], [2.111, 8.343, 17.63], [4.257, 3.09, 19.87], [7.976, 3.031, 23.417], [0.346, 1.164, 19.258], [1.353, 4.695, 14.494], [4.809, 8.445, 14.01], [6.093, 7.382, 15.19], [1.689, 9.656, 16.527], [7.834, 8.671, 11.609], [6.545, -0.09, 18.595], [1.53, 2.88, 18.629], [3.164, 6.536, 17.373], [4.637, 4.184, 11.999], [1.8, 4.336, 12.566], [1.339, 9.725, 13.494], [9.987, 7.221, 12.476], [5.586, 5.374, 15.132], [3.67, 8.425, 12.624], [3.184, 0.099, 16.174], [4.393, 4.738, 17.537], [1.838, 8.248, 12.536], [5.294, 3.58, 15.99], [4.457, 2.031, 17.499], [3.087, -0.321, 13.374], [1.96, 3.152, 15.548], [8.397, 7.742, 12.97]]}, "run_times": ["melt and quench of 2 cells with the learned potential PET-MAD, 64 runs (166 atoms): 2,160 to 4,729 s each on 4 vCPUs (Intel Xeon).", "r²SCAN relaxation, 128 runs (166 atoms): 83 to 837 s each on 16 vCPUs (AMD EPYC, Intel Xeon).", "HSE06 single point, 4 runs (166 atoms): 379 to 714 s each on 16 vCPUs (AMD EPYC, Intel Xeon)."]}